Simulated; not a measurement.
{"conductor": "Al3Lu (L12)", "fault": "Al-rich antiphase boundary on (1 0 0), with the vector 1/2[1 -1 0]", "series": ["Planar faults in Al3Lu (L12)"], "method_of_the_energies": "Plane-wave PAW DFT in our DFT code, at 0 K, without vibrations or spin–orbit coupling. The periodic cell has 44 atoms, and two faults about 23 Å apart, which an inversion makes alike. r²SCAN relaxed its atoms (to 0.015 eV/Å, on a coarser mesh, and without the program's test for saddles) and its third vector. The energies are single points on a mesh of 692 k-points in the whole zone, in 2 layers along the normal, with a Gaussian smearing of 0.15 eV extrapolated to none, and with the search for lower electronic states on. Those in PBEsol and RPBE are on r²SCAN's structures, scaled evenly to each method's own bulk volume. The plane waves fade out smoothly around 450 eV in r²SCAN, 450 eV in PBEsol and 450 eV in RPBE. The fault's energy is the excess over the perfect crystal, on the same k-points in the plane, so that much of their error cancels. This fault is off the crystal's composition, so its energy depends on the chemical potential of Al. It's given at that of elemental Al, the highest possible, at which the compound needn't be stable. It rises by 1.86 J/m² for each eV by which that potential is lower.", "method_of_the_resistance": "Landauer transmission at zero bias between two semi-infinite perfect crystals, from plane-wave PAW DFT in our DFT code, in r²SCAN, PBEsol and LAK (the meta-GGA of Lebeda, Aschebrock and Kümmel), all on one structure. The junction's potential comes from a slab of 54 atoms, with about 15 Å or more of each crystal, k-points that span 38 Å or more, a Gaussian smearing of 0.1 eV and no search for lower electronic states. The program then solved that slab again with Fermi–Dirac occupations at 300 K, on k-points that it chose for an error of 2% in the resistance (324 inequivalent ones in r²SCAN, where the table of runs counts the first run's). Each crystal's potential comes from a bulk run of its own. The plane waves fade out smoothly around 300 eV in r²SCAN, 300 eV in PBEsol and 570 eV in LAK. The conductance per area, G, is averaged over the electrons' energies at 300 K, with the atoms at rest, and is summed over 2,166 inequivalent k-points in r²SCAN, which the program refined. With G₁ and G₂ the perfect crystals' ballistic conductances, the specific resistance is 1/G − (1/G₁ + 1/G₂)/2, a formula that takes the arriving electrons' directions to be randomised. 1 fΩ m² is 10⁻¹⁵ Ω m². The junction is one fault of the periodic cell, cut midway to the next on each side, and not relaxed again.", "structure_found_by": "The crystal above a plane was moved by the vector, which has a part along the normal, so that atomic layers are missing or doubled there. The plane's place was chosen to leave it Al-rich. r²SCAN relaxed that from a shaken start, in its smallest repeat. So it's the sharp fault, with no search for a wider or rebuilt one.", "tests": "For four faults in Cu, Ru and NiAl, a cell about 1.5 times as long, on finer meshes, changed the energy by under 1% and the resistance by under 3%. On 15 ordered grain boundaries in 11 conductors, 25 Å of each crystal in the slab changed the resistance by at most 0.5%. As a second code, SIESTA with TBtrans repeated 21 of our smaller general boundaries and faults in PBEsol, on the same structures and by the same formula. Of those, 9 had guests, and all were drawn at random. Our DFT code's whole resistance differed from SIESTA's by a median 0.9%, and by at most 19%.", "lab_check": "We found no usable measurement of the resistance of a boundary or fault in such a compound. On elemental metals' clean boundaries this method missed its lab check, as in earlier studies, since real polycrystals resisted up to several times as much. These energies haven't been compared with measurements.", "geometry": {"r²SCAN_lattice_constants_A": [4.16, 4.16, 4.16], "further_slide_as_it_relaxed_A": 0.0, "Al_atoms_beyond_the_formula's_per_nm2": 11.6}, "energy_at_the_chemical_potential_of_elemental_Al_J_m2": {"r²SCAN": 0.401, "PBEsol": 0.358, "RPBE": 0.315}, "resistance": {"r²SCAN": {"specific_resistance_fOhm_m2": 1.54, "conductance_per_fOhm_m2": 0.3048, "perfect_crystal's_ballistic_conductance_per_fOhm_m2": 0.575, "percent_of_channels_reflected": 47.0, "program's_estimate_of_the_k_sum's_error_in_the_conductance_percent": 1.0}, "PBEsol": {"specific_resistance_fOhm_m2": 1.52, "conductance_per_fOhm_m2": 0.3148, "perfect_crystal's_ballistic_conductance_per_fOhm_m2": 0.604, "percent_of_channels_reflected": 47.8, "program's_estimate_of_the_k_sum's_error_in_the_conductance_percent": 1.1}, "LAK": {"specific_resistance_fOhm_m2": 1.51, "conductance_per_fOhm_m2": 0.3075, "perfect_crystal's_ballistic_conductance_per_fOhm_m2": 0.573, "percent_of_channels_reflected": 46.3, "program's_estimate_of_the_k_sum's_error_in_the_conductance_percent": 1.0}}, "its_range_across_methods_as_percent_of_their_mean": 2.3, "resistivity_that_one_such_fault_across_a_line_every_10_nm_would_add_uOhm_cm": {"r²SCAN": 15.4, "PBEsol": 15.2, "LAK": 15.1}, "copper_by_the_same_methods": {"of": "the mean of six asymmetric high-angle grain boundaries", "specific_resistance_fOhm_m2": {"r²SCAN": 0.185, "PBEsol": 0.184, "LAK": 0.19}, "this_one's_over_that": {"r²SCAN": 8.3, "PBEsol": 8.3, "LAK": 7.9}}, "the_fault": {"about": "In r²SCAN, against the perfect crystal with as many atoms, so that the excess volume and the changes in pairs include the change of composition. An atom is disturbed if its dozen or so nearest neighbours lie, as a root mean square, over 0.29 Å from their places on either side, where one of the wrong element counts as missing.", "repeat's_area_A2": 17.3, "excess_volume_A3_per_A2": -0.05, "disturbed_atoms_per_nm2": 23.1, "thickness_of_their_layer_A": 1.9, "change_in_pairs_within_3.55_A_per_nm2": {"Al–Al": 34.7, "Al–Lu": -34.7, "Lu–Lu": 0.0}, "shortest_distances_A": {"Al–Al": {"here": 2.82, "in_the_bulk": 2.94}, "Al–Lu": {"here": 2.94, "in_the_bulk": 2.94}, "Lu–Lu": {"here": 4.16, "in_the_bulk": 4.16}}, "roomiest_hole's_distance_to_its_atoms_A": {"here": 2.08, "in_the_bulk": 2.08}}, "structure": {"repeat_in_the_plane_A": [[4.1599, 0.0, 0.0], [0.0, 4.1599, 0.0]], "lower_crystal": {"fills_the_heights_below_A": -1.04, "vectors_A": [[-4.1599, 0.0, 0.0], [0.0, -4.1599, 0.0], [0.0, 0.0, 4.1599]], "atoms_A": [["Lu", 0.0, 0.0, 0.0], ["Al", -2.08, -2.08, 0.0], ["Al", -2.08, 0.0, 2.08], ["Al", 0.0, -2.08, 2.08]]}, "atoms_between_A": [["Lu", 0.0, 0.0, 0.0], ["Al", 2.08, 2.08, 0.0], ["Al", 2.08, 0.0, 2.082], ["Al", 0.0, 2.08, 2.084], ["Lu", 0.0, 0.0, 4.164], ["Al", 2.08, 2.08, 4.175], ["Al", 2.08, 0.0, 6.248], ["Al", 0.0, 2.08, 6.253], ["Lu", 0.0, 0.0, 8.329], ["Al", 2.079, 2.08, 8.361], ["Al", -0.001, 2.081, 10.458], ["Al", 2.079, 0.0, 10.465], ["Al", -0.001, 0.001, 12.368], ["Al", 2.079, 2.08, 12.374], ["Al", -0.002, 2.081, 14.472], ["Lu", 2.078, 0.001, 14.503], ["Al", 2.078, 2.081, 16.579], ["Al", -0.002, 0.001, 16.585], ["Al", -0.002, 2.081, 18.657], ["Lu", 2.078, 0.001, 18.669], ["Al", 2.077, 2.081, 20.749], ["Al", -0.003, 0.001, 20.75], ["Lu", 2.077, 0.001, 22.832], ["Al", -0.003, 2.081, 22.832]], "upper_crystal": {"fills_the_heights_above_A": 23.872, "vectors_A": [[-4.1599, 0.0, 0.0], [0.0, -4.1599, 0.0], [0.0, 0.0, 4.1599]], "atoms_A": [["Lu", 2.077, 0.001, 22.832], ["Al", -0.003, -2.079, 22.832], ["Al", -0.003, 0.001, 24.912], ["Al", 2.077, -2.079, 24.912]]}}, "run_times": ["r²SCAN relaxation of the bulk, in our DFT code (4 atoms): 10 s on one H100.", "r²SCAN relaxation of the faulted cell, in our DFT code (44 atoms): 120 s on 16 vCPUs (Intel Xeon).", "r²SCAN single points of the grains' perfect crystals, in our DFT code, 2 runs (4 atoms): 18 to 83 s each on 16 vCPUs (Intel Xeon 6975P-C, Intel Xeon Platinum 8488C).", "r²SCAN single point of the bicrystal, in our DFT code (44 atoms): 294 s on 32 vCPUs (AMD EPYC).", "PBEsol relaxation of the bulk, in our DFT code, 2 runs (1 to 4 atoms): 5 to 11 s each on 16 vCPUs (AMD EPYC, Intel Xeon).", "PBEsol single point of the bicrystal, in our DFT code (44 atoms): 352 s on 32 vCPUs (Intel Xeon).", "PBEsol single points of the grains' perfect crystals, in our DFT code (4 atoms): 62 s on 16 vCPUs (Intel Xeon 6975P-C).", "RPBE relaxation of the bulk, in our DFT code, 2 runs (1 to 4 atoms): 6 to 8 s each on 16 vCPUs (AMD EPYC).", "RPBE single point of the bicrystal, in our DFT code (44 atoms): 557 s on 32 vCPUs (Intel Xeon).", "RPBE single points of the grains' perfect crystals, in our DFT code (4 atoms): 73 s on 16 vCPUs (Intel Xeon 6975P-C).", "r²SCAN relaxation of the bulk, in our DFT code (1 atoms): 5 s on 16 vCPUs (AMD EPYC).", "r²SCAN single point of elemental Al, in our DFT code (1 atoms): 7 s on one H200.", "PBEsol single point of elemental Al, in our DFT code (1 atoms): 6 s on 16 vCPUs (AMD EPYC).", "RPBE single point of elemental Al, in our DFT code (1 atoms): 6 s on 16 vCPUs (AMD EPYC).", "r²SCAN transmission in our DFT code (54 atoms): 472 s on 32 vCPUs (AMD EPYC).", "PBEsol transmission in our DFT code (54 atoms): 524 s on 32 vCPUs (AMD EPYC).", "LAK transmission in our DFT code (54 atoms): 1,924 s on 32 vCPUs (AMD EPYC)."]}